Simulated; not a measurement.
{"formula": "RuRh3In4", "space_group": "P4/mmm", "property": "Bader charges", "method": {"name": "r²SCAN, with Bader's analysis of the density", "program": "our DFT code", "known_error": "In our tests on over 100 crystals, our DFT code's and VASP's mean charges of an element differed by 0.01 e in the median, and by about 0.3 e at most, in perchlorates, where our DFT code's match a calculation with all the electrons."}, "notes": ["Sites are numbered by element in the order of the structure's list, and are given only where an element's atoms differ by 0.05 e or more.", "A Bader charge is not an oxidation state: in a salt it's usually smaller, and in an alloy it also counts how the atoms share the space.", "Our own script averages the atoms' charges, and gives any maximum of the density on a bond between two like atoms of a non-metal or metalloid to those atoms.", "Electrons between the atoms, as in an electride, count as an atom's unless the density has a maximum there."], "values": {"mean_charges_e": {"Ru": -0.63, "Rh": -0.68, "In": 0.67}, "charges_of_unlike_sites_e": {"In1": 0.64, "In2": 0.7}, "mean_basin_volumes_Å3": {"Ru": 17.9, "Rh": 18.0, "In": 14.9}}, "structure": {"cell": {"a": 3.208, "c": 12.762}, "sites": [["Ru", "1a", 0, 0, 0], ["Rh", "1b", 0, 0, 0.5], ["Rh", "2g", 0, 0, 0.2515], ["In", "2h", 0.5, 0.5, 0.1227], ["In", "2h", 0.5, 0.5, 0.3741]], "relaxed_in": "r²SCAN", "starting_structure": "a calculated one from the Alexandria database"}, "ground_state": {"method": "r²SCAN", "program": "our DFT code", "energy_above_hull_meV_per_atom": 31, "magnetic_order": "none"}, "run_times": {"this_property": ["Our DFT code, r²SCAN single point with Bader charges (8 atoms, 676 k-points): 21 s on 4 vCPUs (AMD EPYC)."]}}